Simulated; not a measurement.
{"formula": "Ba2NiGa7", "space_group": "P-4m2", "property": "relaxed structure and formation energy", "method": {"name": "r²SCAN", "program": "dft", "known_error": "On alloys and other crystals with few anions or none in our tests, it missed measured formation enthalpies by 0.05 eV per atom and volumes by 1.5% on average. Its competing phases and elements may have used any of our builds. Put on one zero, their energies agreed within 0.13 meV per atom in nine of ten, but about one magnetic run in fifty ended in another state."}, "notes": ["A learned potential took the relaxation's first steps, and DFT finished it. No distortion of lower symmetry was looked for, except any that an order of spins or orbitals brings, so the crystal may be unstable against one.", "The hull is built from a list of measured and predicted phases of these elements, in the same method. Most of those were relaxed by a learned potential and then loosely by DFT, which in a few left the potential's cell as it was.", "In our tests the cohesive energies of 22 transition metals missed by 0.4 eV per atom on average, and a compound carries its elements' errors in proportion.", "The states at the Fermi level are averaged over about 0.1 eV.", "A label such as Ga1 counts that element's sites, in the structure's order.", "The formation energy is relative to bcc Ba, ferromagnetic fcc Ni and α-Ga.", "Our list of phases has no other structure of this formula, so none was compared."], "values": {"formation_energy_eV_per_atom": -0.43, "energy_above_hull_meV_per_atom": 84, "cohesive_energy_eV_per_atom": 3.29, "band_gap_eV": 0.0, "states_at_fermi_level_per_eV_per_atom": 0.5, "unenhanced_sommerfeld_coefficient_mJ_per_K2_per_mol_of_atoms": 1.17, "density_g_per_cm3": 6.34, "volume_Å3_per_atom": 21.52, "magnetic_order": "none", "dimensions_of_bonding": 3, "is_polar": false, "nearest_neighbours_Å": {"Ga–Ga": 2.55, "Ni–Ga": 2.55, "Ba–Ga": 3.42}, "neighbours": {"Ba": "14 Ga (4 at 3.42, 6 at 3.47 and 4 at 3.53 Å) and 2 Ni at 3.47 Å", "Ni": "4 Ga at 2.55 Å and 4 Ba at 3.47 Å [4 more Ga at 3.16 Å]", "Ga1": "4 Ga at 2.55 Å, 4 Ni at 3.16 Å and 4 Ba at 3.47 Å", "Ga2 and Ga3": "8 Ga (4 at 2.65 and 4 at 3.16 Å) and 4 Ba at 3.53 Å [distorted cuboctahedron]", "Ga4": "5 Ga (4 at 2.65 and 1 at 2.73 Å) and 4 Ba at 3.42 Å", "Ga5": "2 Ni at 2.55 Å, 3 Ga (2 at 2.55 and 1 at 2.73 Å) and 4 Ba at 3.47 Å"}, "lowest_mixture_of_other_formulas": [{"formula": "BaGa2", "space_group": "P6/mmm", "share_of_atoms": 0.375, "formation_energy_eV_per_atom": -0.577, "structure_is_from": "the Materials Project"}, {"formula": "BaGa4", "space_group": "I4/mmm", "share_of_atoms": 0.375, "formation_energy_eV_per_atom": -0.509, "structure_is_from": "the Materials Project"}, {"formula": "Ni2Ga3", "space_group": "P-3m1", "share_of_atoms": 0.25, "formation_energy_eV_per_atom": -0.426, "structure_is_from": "the Materials Project"}], "energy_above_that_mixture_meV_per_atom": 84}, "structure": {"cell": {"a": 4.471, "c": 10.762}, "sites": [["Ba", "2g", 0, 0.5, 0.2465], ["Ni", "1a", 0, 0, 0], ["Ga", "1b", 0.5, 0.5, 0], ["Ga", "1c", 0.5, 0.5, 0.5], ["Ga", "1d", 0, 0, 0.5], ["Ga", "2g", 0, 0.5, 0.6328], ["Ga", "2g", 0, 0.5, 0.8862]], "relaxed_in": "r²SCAN", "before_relaxation": {"source": "a calculated one from the Alexandria database", "space_group": "P-4m2", "cell": {"a": 4.524, "c": 10.877}, "sites": [["Ba", "2g", 0, 0.5, 0.2446], ["Ni", "1a", 0, 0, 0], ["Ga", "1b", 0.5, 0.5, 0], ["Ga", "1c", 0.5, 0.5, 0.5], ["Ga", "1d", 0, 0, 0.5], ["Ga", "2g", 0, 0.5, 0.6349], ["Ga", "2g", 0, 0.5, 0.8864]]}}, "notes_on_the_results": {"notes": ["No lower state came from starting with parallel or opposed spins."]}, "run_times": {"relaxation_and_ground_state": ["The learned potential PET-OMat, first guess at the structure, which DFT may not use (10 atoms): 8 s on 4 vCPUs (AMD EPYC).", "r²SCAN single point, 7 runs: from 13 s (10 atoms, 144 k-points, light settings) to 73 s (20 atoms, 72 k-points, spin-polarised, light settings) on 4 vCPUs (AMD EPYC), summing to 3.5 min.", "r²SCAN single point (20 atoms, 72 k-points, spin-polarised, light settings): 17 s on 16 vCPUs (AMD EPYC).", "r²SCAN relaxation (10 atoms, 196 k-points, 6 steps): 14 s on 16 vCPUs (AMD EPYC).", "r²SCAN single point with band energies (10 atoms, 200 k-points, bands at 121 k-points): 16 s on 16 vCPUs (AMD EPYC).", "Together these used 27 vCPU-minutes."]}}